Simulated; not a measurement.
{"formula": "K3SnCl6", "space_group": "R-3", "property": "orbital make-up of the electronic states", "method": {"name": "r²SCAN+rVV10, with Löwdin's projections of the states", "program": "our DFT code", "known_error": "In our tests on 61 crystals, our DFT code and VASP agreed within 0.05 eV on a centre and 1 point on a share nine times in ten, but another choice of orbitals often changes a share by 10 to 60% of itself, and typically moves a centre by 0.1 eV, or by 0.3 for an early metal's d and 0.7 for a metal's p."}, "notes": ["Our DFT code projects the states on free atoms' orbitals, made orthogonal by Löwdin's method, and our own script averages over energy, so counts and shares are approximate.", "A shell's centre is the mean energy of the middle 80% of its filled states, over all its element's atoms, and its marks are the means around their 10% and 90% points. Its count includes its share of the bonds, so a formally empty shell has one too.", "Energies are from the valence-band top, and states are counted down to −17 eV. A shell may have gaps between its marks, so its centre is a mean and needn't be a level. Weight in a distant band can pull a mark far out, and the centre too.", "The shares of the highest filled and the lowest empty state are means over any states that are degenerate with them. Those within 0.3 eV can differ, since a flatter band nearby can outweigh that state.", "The rest of the states lies in shells that aren't named, such as most elements' outer s, or in no orbital, as between the atoms. Most metals' empty p shells aren't projected on, so their neighbours' counts and shares take in part of that weight.", "These states are calculated without spin–orbit coupling, which would split Sn 5p.", "The remaining notes are on the crystal's structure and ground state.", "The gap of a halide in r²SCAN+rVV10 is typically 25 to 35% too narrow, by our tests."], "caution": "The crystal's structure or ground state is in some doubt; see the notes after the results.", "structure": {"cell": {"a": 13.008, "c": 12.42}, "sites": [["K", "18f", 0.0476, 0.2842, 0.1387], ["Sn", "3a", 0, 0, 0], ["Sn", "3b", 0, 0, 0.5], ["Cl", "18f", 0.03, 0.2043, 0.8913], ["Cl", "18f", 0.0661, 0.178, 0.3875]], "relaxed_in": "r²SCAN+rVV10", "starting_structure": "a calculated one from the Alexandria database"}, "values": {"filled_shells": {"K 3p": {"electrons_per_atom": 6.0, "centre_eV": -12.69, "lower_mark_eV": -12.8, "upper_mark_eV": -12.5}, "Sn 5s": {"electrons_per_atom": 1.5, "centre_eV": -5.97, "lower_mark_eV": -12.4, "upper_mark_eV": -0.1}, "Sn 5p": {"electrons_per_atom": 1.6, "centre_eV": null, "lower_mark_eV": null, "upper_mark_eV": -3.1}, "Cl 3p": {"electrons_per_atom": 5.6, "centre_eV": -2.59, "lower_mark_eV": -4.2, "upper_mark_eV": -1.7}}, "shares_within_0.3_eV_of_the_valence_band_top_percent": {"Cl 3p": 64, "Sn 5s": 32, "the rest": 4}, "shares_within_0.3_eV_of_the_conduction_band_bottom_percent": {"Cl 3p": 48, "Sn 5s": 41, "the rest": 11}, "shares_of_the_highest_filled_state_percent": {"Cl 3p": 65, "Sn 5s": 33, "the rest": 2}, "shares_of_the_lowest_empty_state_percent": {"Cl 3p": 46, "Sn 5s": 41, "the rest": 13}}, "ground_state": {"method": "r²SCAN+rVV10", "program": "our DFT code", "energy_above_hull_meV_per_atom": 49, "magnetic_order": "none"}, "notes_on_the_results": {"notes": ["Part of Sn 5p lies far down, among the s bands, which pull its lower mark down to −15.6 eV, and can pull its centre too, which comes out at −6.96 eV, so neither is given as a value.", "The highest energy at which K 3p holds most of the states is −12.49 eV, and the next band begins 4.55 eV above that.", "The remaining notes are on the crystal's structure and ground state.", "The crystal's relaxation moved far from the starting structure.", "Started from a learned potential's guess instead, DFT relaxes the crystal into another form, with space group R-3 and 31.12 Å³ per atom, which is 5 meV per atom lower, and which the energy above the hull doesn't count."]}, "run_times": {"this_property": ["Our DFT code, r²SCAN+rVV10 single point with density of states (20 atoms, 3×3×3 k-mesh, 7×7×7 k-mesh for the density of states): 53 s on 16 vCPUs (Intel Xeon)."]}}